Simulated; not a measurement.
{"series": "Knocking Hf, kicked with one shared ligand, off aminated monoclinic HfO₂(001), with 3.8 bridging NH₂ and 3.8 bridging OH per nm², along the normal, after a modification (NH₂ replaced by Cl)", "what_changes": "the coverage, and with it the site", "about": "These values are gathered from the members' own records, and the series may have further members that aren't given here. A pair of members is compared in the methods that have both. The methods disagree on it if two put it in opposite orders, each by more than any stated margin, and it's otherwise too close to tell if one is within that margin. Signs are counted likewise. A percentage is null where the mean size is within the margin. Agreement between methods doesn't show that they're right.", "quantities": [{"quantity": "the least kick that takes it off, in eV", "methods_and_checks": ["Molecular dynamics in r²SCAN in VASP, on few k-points, with each threshold found to within 3%. Where surfaces are compared, each has one site, chosen for its few bonds to the host, and beside a foreign atom if any is. It needn't be the easiest site. A group's atoms all get the same velocity, and the threshold for a recoil of just one of them could be quite different. A sample was searched again in other functionals. Three thresholds in r²SCAN were checked against electron-beam damage. A threshold's largest part is the energy to free an atom, which was checked by 24 elements' cohesive energies, without zero-point or spin–orbit terms. In r²SCAN those are a mean of 0.36 eV (6%) off, and the differences between elements 0.51 eV (25%), of which 94% have the right sign. The three thresholds meet the marks that were set beforehand, and those differences miss theirs, of 20%. Neither check has a surface of this sort, so it's unchecked."], "members": [{"member": "none: Hf(NH₂) from atom 100, with 6 bonds to Hf and O", "note": "HfO(NH₂)(OH) leaves. Its own record lists doubts.", "r²SCAN": 14.4}, {"member": "4 in the cell, or 3.8 per nm²: HfCl from atom 103, with 6 bonds to Hf and O", "note": "HfClO(OH) leaves. Its own record lists doubts.", "r²SCAN": 14.1}]}, {"quantity": "the frozen removal energy, in eV", "methods_and_checks": ["In VASP, on few k-points. The energy to take the kicked atoms far away with every atom frozen, theirs and the slab's, as single points on the r²SCAN structure. The slab and the free atoms are each neutral, and each the lowest that a few starting spins led to. The other methods start from r²SCAN's electronic states, and only rVV10 has long-range dispersion. Nothing relaxes, so it's more than a desorption energy. It can't be measured."], "members": [{"member": "none: Hf(NH₂) from atom 100, with 6 bonds to Hf and O", "note": "Its own record lists doubts.", "r²SCAN": 20.36, "r²SCAN+rVV10": 20.84, "PBEsol": 20.17, "RPBE": 17.55, "HSE06": 20.44}, {"member": "4 in the cell, or 3.8 per nm²: HfCl from atom 103, with 6 bonds to Hf and O", "note": "Its own record lists doubts.", "r²SCAN": 19.98, "r²SCAN+rVV10": 20.44, "PBEsol": 19.89, "RPBE": 17.48, "HSE06": 19.94}], "agreement": {"margin": 0.1, "all methods": {"on_each_member's_sign": {"agree": 2, "disagree": 0}, "on_each_pair's_order": {"agree": 0, "disagree": 0, "too_close_to_tell": 1}}, "r²SCAN+rVV10 against r²SCAN": {"on_each_member's_sign": {"agree": 2, "disagree": 0}, "on_each_pair's_order": {"agree": 1, "disagree": 0}, "mean_difference": 0.47, "mean_absolute_difference_as_percent_of_the_mean_size": 2.3, "mean_absolute_difference_in_changes_between_members_as_percent_of_their_mean_size": 5.3}, "PBEsol against r²SCAN": {"on_each_member's_sign": {"agree": 2, "disagree": 0}, "on_each_pair's_order": {"agree": 1, "disagree": 0}, "mean_difference": -0.14, "mean_absolute_difference_as_percent_of_the_mean_size": 0.7, "mean_absolute_difference_in_changes_between_members_as_percent_of_their_mean_size": 26.3}, "RPBE against r²SCAN": {"on_each_member's_sign": {"agree": 2, "disagree": 0}, "on_each_pair's_order": {"agree": 0, "disagree": 0, "too_close_to_tell": 1}, "mean_difference": -2.65, "mean_absolute_difference_as_percent_of_the_mean_size": 13.2, "mean_absolute_difference_in_changes_between_members_as_percent_of_their_mean_size": 81.6}, "HSE06 against r²SCAN": {"on_each_member's_sign": {"agree": 2, "disagree": 0}, "on_each_pair's_order": {"agree": 1, "disagree": 0}, "mean_difference": 0.02, "mean_absolute_difference_as_percent_of_the_mean_size": 0.3, "mean_absolute_difference_in_changes_between_members_as_percent_of_their_mean_size": 31.6}}}]}